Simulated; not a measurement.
{"property": "binding energies and charge levels of a defect pair", "host": "zircon, ZrSiO₄", "formula": "ZrSiO4", "space_group": "I4_1/amd", "defect": "N on a site of O next to N on a site of O", "symbol": "N_O–N_O", "method": "The defects' values and the gaps are calculated by DFT, and not measured. The main ones are the hybrid HSE06's, with PBE0's and r²SCAN's beside them where those were obtained. The program is the DFT code, a plane-wave PAW code, at 420 eV, with one mean-value k-point in each supercell. In every functional the cell is held at r²SCAN's lattice, and the host's sites and the distances between them are r²SCAN's. At each charge r²SCAN relaxed many starts in the small cell (sites, bonds made or broken, spins and random moves), and the best of those in the main cell. HSE06 then relaxed the best few at the charges that might be stable, with further starts where a carrier might settle on one atom. PBE0, whose gap is wider, relaxed HSE06's lowest states again. Charged cells have Kumagai and Oba's correction (Phys. Rev. B 89, 195205), by our own code, with the static permittivity. Band edges are the perfect crystal's in the same functional, a hybrid's from a coarse mesh plus r²SCAN's change to a fine one, and they aren't shifted to the measured gap. As a check of the size, r²SCAN's lowest structures were relaxed again in the large cell. There is no spin–orbit coupling, dispersion term or vibrational energy. Each run's spin is collinear and fixed. Open shells with no net spin were tried only on dangling bonds in a covalent crystal, or where some moments had turned over by themselves. Holes on separate anions were mostly tried only with parallel spins, so their net spin is undecided.", "known_error": "Against 60 measured levels of pairs, most of them in Si and none a deep one in an oxide, this method's HSE06 missed by 0.09 eV on average and by at most 0.42, so close levels or spins may be in the wrong order, and 14 of the 60 came out metastable or at or beyond a band's edge. Against 18 measured binding energies HSE06 missed by 0.21 eV on average and by at most 0.74, nearly always binding too strongly. Other functionals' values weren't checked against measurements. Levels in wide-gap oxides and nitrides are probably less sure, since they move with the share of exact exchange. The large cell moved about 95% of r²SCAN's levels and bindings by 0.09 eV or less, though it tends to move a layered host's further. Searching 61 defects again, with three times the random moves, found a lower state in HSE06 for 5 of them, by 0.2 to 0.5 eV, and at 7 of 183 stable charges.", "definitions": "The two parts are nearest neighbours of their kinds of site, and an interstitial lies beside its partner or on an atom beside it. A binding energy is the separate parts' energy less the pair's, so it's positive where they attract. At a fixed charge the parts share it in the cheapest way that their counted states allow, which may leave a hole (h⁺) or an electron (e⁻) to the crystal. At a given Fermi level each has its own stable charge, and electrons come and go at that level. A neutral defect is the lowest of its neutral state and its charged ones with their carriers given to the crystal, at the band's edge or self-trapped. Each charge has the lowest sites, shape and spin that were found for it, so a level may join states on unlike sites. Levels are thermodynamic. Stable charges, structures and unlabelled values are HSE06's. A level at or just beyond an edge is of a localised state, and may lie inside the real gap, above all where HSE06's is too narrow. Another functional's values are for the same charges, from its own valence band, and may lie outside its own gap. They're left out where no such state was obtained in it, or its lowest isn't counted. A state isn't counted if a carrier has over 30% of its weight spread on the far half of the atoms, so shallow, hydrogen-like levels are missing, and such a donor or acceptor shows as charged across the gap. Nor is one in which the host breaks down at an extreme charge, by joining its anions with more holes than the parts bring or by further atoms leaving their sites, though most that have a milder charge's shape do count, as do most pairs with v_O at +2. Such states weren't searched in full. A state's energy is its cell's less the perfect cell's, with its electrons exchanged at the valence band's top and no reservoir for its atoms. Its nearest atoms are in Å from its middle. An atom's moment is the spin in its share of the cell, which can be a neighbour's dangling bond's. A small v is a vacancy.", "notes_with_values_in_HSE06_unless_they_name_another_method": ["Some of these results are doubtful; see the notes after them."], "band_gap_eV": {"HSE06": 6.45, "PBE0": 7.23, "r2SCAN": 5.24}, "binding_energies": {"at_fixed_charge": [{"reaction": "N_O(+2) + N_O(+2) → N_O–N_O(+4)", "doubt": "Undecided, since in HSE06 it would move by +2.7 eV with the rearranged states that aren't counted.", "binding_eV": {"HSE06": 3.21, "PBE0": 3.2}}, {"reaction": "N_O(+1) + N_O(+2) → N_O–N_O(+3)", "doubt": "Undecided, since in HSE06 it would move by +0.8 eV with the rearranged states that aren't counted.", "binding_eV": {"HSE06": 3.63, "PBE0": 3.64}}, {"reaction": "N_O(0) + N_O(+1) → N_O–N_O(+1)", "binding_eV": {"HSE06": 2.5, "PBE0": 2.5, "r2SCAN": 2.35, "r2SCAN_in_the_large_cell": 2.36}}, {"reaction": "N_O(0) + N_O(0) → N_O–N_O(0)", "binding_eV": {"HSE06": 1.42, "PBE0": 1.41, "r2SCAN": 1.19, "r2SCAN_in_the_large_cell": 1.19}}, {"reaction": "N_O(-1) + N_O(-1) → N_O–N_O(-2)", "binding_eV": {"HSE06": -0.34, "PBE0": -0.34, "r2SCAN": -0.34, "r2SCAN_in_the_large_cell": -0.34}}], "by_fermi_level_in_HSE06": [{"fermi_level": "the valence band's top", "reaction": "N_O(+5) + N_O(+5) + 6 e⁻ → N_O–N_O(+4)", "doubt": "Undecided, since in HSE06 it would move by +1.1 eV with the rearranged states that aren't counted.", "binding_eV": {"HSE06": -2.7}}, {"fermi_level": "mid-gap", "reaction": "N_O(-1) + N_O(-1) → N_O–N_O(0) + 2 e⁻", "binding_eV": {"HSE06": -0.08}}, {"fermi_level": "the host's own trapped electron's", "reaction": "N_O(-1) + N_O(-1) → N_O–N_O(-2)", "binding_eV": {"HSE06": -0.34}}], "between_neutral_defects_in_HSE06": {"binding_eV": {"HSE06": 1.42}, "with_their_carriers_in_the_crystal": []}, "further_apart_in_r2SCAN": {"charge": -2, "about": "Some pairings beyond nearest neighbours, on the nearest pair's kinds of site, each relaxed once at its spin, with no search. A negative energy means that it's bound more strongly.", "pairings": [{"sites_apart_Å": 3.38, "energy_above_the_nearest_pair_eV": {"r2SCAN": -0.13}}, {"sites_apart_Å": 4.06, "energy_above_the_nearest_pair_eV": {"r2SCAN": 0.06}}, {"sites_apart_Å": 4.16, "energy_above_the_nearest_pair_eV": {"r2SCAN": -0.14}}, {"sites_apart_Å": 4.21, "energy_above_the_nearest_pair_eV": {"r2SCAN": 0.06}}, {"sites_apart_Å": 4.55, "energy_above_the_nearest_pair_eV": {"r2SCAN": -0.13}}, {"sites_apart_Å": 4.92, "energy_above_the_nearest_pair_eV": {"r2SCAN": -0.13}}, {"sites_apart_Å": 4.93, "energy_above_the_nearest_pair_eV": {"r2SCAN": -0.11}}]}}, "stable_charges_in_HSE06": [4, 3, 1, 0, -2], "charge_transition_levels": [{"transition": "(+4/+3)", "above_valence_band_eV": {"HSE06": 0.74, "PBE0": 1.12}, "below_conduction_band_in_HSE06_eV": 5.71}, {"transition": "(+3/+1)", "above_valence_band_eV": {"HSE06": 1.88, "PBE0": 2.27}, "below_conduction_band_in_HSE06_eV": 4.57}, {"transition": "(+1/0)", "above_valence_band_eV": {"HSE06": 2.54, "PBE0": 2.93, "r2SCAN": 1.73, "r2SCAN_in_the_large_cell": 1.73}, "below_conduction_band_in_HSE06_eV": 3.92}, {"transition": "(0/-2)", "above_valence_band_eV": {"HSE06": 3.36, "PBE0": 3.75, "r2SCAN": 2.46, "r2SCAN_in_the_large_cell": 2.46}, "below_conduction_band_in_HSE06_eV": 3.1}], "levels_of_metastable_charges_between": [{"transition": "(+3/+2)", "above_valence_band_eV": {"HSE06": 2.04}, "below_conduction_band_in_HSE06_eV": 4.41}, {"transition": "(+2/+1)", "above_valence_band_eV": {"HSE06": 1.72, "r2SCAN": 0.78}, "below_conduction_band_in_HSE06_eV": 4.73}, {"transition": "(0/-1)", "above_valence_band_eV": {"HSE06": 3.78, "r2SCAN": 2.72}, "below_conduction_band_in_HSE06_eV": 2.67}, {"transition": "(-1/-2)", "above_valence_band_eV": {"HSE06": 2.93, "r2SCAN": 2.19}, "below_conduction_band_in_HSE06_eV": 3.52}], "parts_alone": {"N_O": {"stable_charges_in_HSE06": [5, 4, 2, 1, 0, -1], "charge_transition_levels": [{"transition": "(+5/+4)", "above_valence_band_eV": {"HSE06": 0.81, "PBE0": 1.18, "r2SCAN": -0.11, "r2SCAN_in_the_large_cell": 0.06}, "below_conduction_band_in_HSE06_eV": 5.65}, {"transition": "(+4/+2)", "above_valence_band_eV": {"HSE06": 1.07, "PBE0": 1.46, "r2SCAN": 0.14, "r2SCAN_in_the_large_cell": 0.1}, "below_conduction_band_in_HSE06_eV": 5.38}, {"transition": "(+2/+1)", "above_valence_band_eV": {"HSE06": 1.16, "PBE0": 1.56, "r2SCAN": 0.26, "r2SCAN_in_the_large_cell": 0.26}, "below_conduction_band_in_HSE06_eV": 5.29}, {"transition": "(+1/0)", "above_valence_band_eV": {"HSE06": 1.46, "PBE0": 1.84, "r2SCAN": 0.57, "r2SCAN_in_the_large_cell": 0.56}, "below_conduction_band_in_HSE06_eV": 4.99}, {"transition": "(0/-1)", "above_valence_band_eV": {"HSE06": 2.47, "PBE0": 2.87, "r2SCAN": 1.69, "r2SCAN_in_the_large_cell": 1.69}, "below_conduction_band_in_HSE06_eV": 3.98}], "levels_of_metastable_charges_between": [{"transition": "(+4/+3)", "above_valence_band_eV": {"HSE06": 1.41, "PBE0": 1.79, "r2SCAN": 0.41, "r2SCAN_in_the_large_cell": 0.34}, "below_conduction_band_in_HSE06_eV": 5.04}, {"transition": "(+3/+2)", "above_valence_band_eV": {"HSE06": 0.74, "PBE0": 1.13, "r2SCAN": -0.13, "r2SCAN_in_the_large_cell": -0.13}, "below_conduction_band_in_HSE06_eV": 5.71}]}}, "states": [{"method": "HSE06", "charge": 5, "stable_for_fermi_levels_eV": null, "net_spin_μB": 1, "structure": "One N lies 0.56 Å from a 3-fold site of O, with 1 N at 1.19 Å, 1 Si at 1.84 Å, 1 O at 2.17 Å and 1 Zr at 2.42 Å. One N lies between the sites, with 1 N at 1.19 Å, 1 O at 1.24 Å and 1 Zr at 2.76 Å. A 3-fold site of O is empty, 2.39 Å from the N and 1.98 Å from the N. Those two atoms are 1.19 Å apart. Of the host's other atoms, these have drawn together: Si–O from 3.31 to 1.74 Å and Si–O from 3.31 to 1.68 Å. Of the host's other atoms, these have drawn apart: Si–O from 1.62 to 2.65 Å, O–Zr from 2.28 to 3.12 Å and O–Zr from 2.28 to 3.28 Å. Its largest moments, in μB, are 0.42 on N, 0.25 on N and 0.20 on O.", "energy_eV": {"HSE06": 364.429}, "of_which_Kumagai_Oba_correction_eV": 2.93}, {"method": "HSE06", "charge": 4, "stable_for_fermi_levels_eV": [0.0, 0.74], "net_spin_μB": 0, "structure": "One N lies between the sites, with 1 N at 1.10 Å, 4 O at 2.32 to 2.41 Å, 2 Zr at 2.40 to 2.93 Å and 2 Si at 2.82 to 2.89 Å. One N lies 0.48 Å from a 3-fold site of O, with 1 N at 1.10 Å, 1 Si at 1.94 Å, 2 O at 2.46 to 2.47 Å and 2 Zr at 2.71 to 2.81 Å. A 3-fold site of O is empty, 2.02 Å from the N and 3.07 Å from the N. Those two atoms are 1.10 Å apart. Of the host's other atoms, these have drawn together: Si–O from 3.31 to 1.74 Å.", "energy_eV": {"HSE06": 363.93}, "of_which_Kumagai_Oba_correction_eV": 1.854, "nearest_atoms": ["N 0.07 0.35 -0.06", "N 0.86 0.92 -0.57", "Si 1.19 2.58 -1.52", "O -0.09 -1.41 -1.57", "O -2.10 0.79 -0.83", "O 1.19 -0.09 2.01", "Zr 1.44 -1.60 0.27", "O -0.89 2.10 1.28", "Zr -2.29 -1.28 -1.39", "O -3.38 -1.25 0.69", "O 1.18 3.31 -0.13", "O -0.08 2.28 -2.41", "Si -2.86 -1.25 2.20", "O -1.98 -2.49 2.74", "O -2.00 0.00 2.75", "O 2.41 2.19 -2.41", "O -2.12 -3.29 -0.82", "Zr 1.18 2.21 1.90", "Si -2.16 2.05 0.23", "O 2.36 -1.27 -1.65", "O 1.17 -2.52 2.14", "O -3.96 -1.26 3.55"], "next_state_found": {"method": "HSE06", "higher_by_eV": {"HSE06": 0.24}, "net_spin_μB": 0, "structure": "One N lies 0.53 Å from a 3-fold site of O, with 1 N at 1.24 Å, 1 Si at 1.77 Å, 1 O at 2.09 Å and 1 Zr at 2.29 Å. One N lies between the sites, with 1 N at 1.24 Å, 1 O at 1.31 Å and 1 Zr at 2.83 Å. A 3-fold site of O is empty, 2.42 Å from the N and 1.78 Å from the N. Those two atoms are 1.24 Å apart. Of the host's other atoms, these have drawn together: Si–O from 3.31 to 1.75 Å and Si–O from 3.31 to 1.70 Å. Of the host's other atoms, these have drawn apart: Si–O from 1.62 to 2.69 Å, O–Zr from 2.28 to 3.13 Å and O–Zr from 2.28 to 3.26 Å."}}, {"method": "HSE06", "charge": 3, "stable_for_fermi_levels_eV": [0.74, 1.88], "net_spin_μB": 1, "structure": "One N lies 0.71 Å from a 3-fold site of O, with 1 N at 1.16 Å, 1 Si at 1.87 Å and 1 Zr at 2.36 Å. One N lies between the sites, with 1 N at 1.16 Å, 2 Zr at 2.38 to 2.68 Å, 6 O at 2.45 to 2.95 Å and 2 Si at 2.67 to 2.88 Å. A 3-fold site of O is empty, 2.23 Å from the N and 1.15 Å from the N. Those two atoms are 1.16 Å apart. Of the host's other atoms, these have drawn together: Si–O from 3.31 to 1.73 Å. Of the host's other atoms, these have drawn apart: O–Zr from 2.28 to 3.14 Å. Its largest moments, in μB, are 0.54 on N and 0.23 on N.", "energy_eV": {"HSE06": 364.667}, "of_which_Kumagai_Oba_correction_eV": 1.047, "nearest_atoms": ["N -0.54 0.86 -0.49", "N 0.17 0.10 0.05", "Si -0.81 2.58 0.17", "Zr 2.62 -0.96 0.02", "Zr -0.96 -1.17 -1.62", "O 1.23 -1.03 -1.84", "O -2.16 -1.04 0.54", "Si -1.61 -0.98 2.04", "O 2.49 1.13 -0.40", "O 0.41 2.59 1.18", "O -0.78 0.30 2.55", "O -2.07 2.39 1.11", "O -0.71 -2.20 2.58", "O -0.86 3.47 -1.14", "O 2.41 -2.14 1.89", "O 2.46 0.26 1.90", "O -0.82 -3.08 -1.04", "O -0.86 0.26 -3.33", "O -2.70 -0.99 3.39"], "next_state_found": {"method": "HSE06", "higher_by_eV": {"HSE06": 0.82}, "net_spin_μB": 1, "structure": "One N lies between the sites, with 1 N at 1.17 Å, 2 Zr at 2.24 to 2.90 Å, 4 O at 2.32 to 2.48 Å and 2 Si at 2.67 to 2.87 Å. One N lies on a 3-fold site of O, with 1 N at 1.17 Å, 1 Si at 1.83 Å and 2 Zr at 2.40 to 2.70 Å. A 3-fold site of O is empty, 1.97 Å from the N and 3.05 Å from the N. Those two atoms are 1.17 Å apart. Of the host's other atoms, these have drawn together: Si–O from 3.31 to 1.74 Å. Its largest moments, in μB, are 0.49 on N and 0.27 on N."}}, {"method": "HSE06", "charge": 2, "stable_for_fermi_levels_eV": null, "net_spin_μB": 0, "structure": "One N lies between the sites, with 1 N at 1.23 Å, 2 Zr at 2.15 to 2.50 Å, 3 O at 2.35 to 2.69 Å and 1 Si at 2.69 Å. One N lies 0.72 Å from a 3-fold site of O, with 1 N at 1.23 Å, 1 Si at 1.80 Å and 1 Zr at 2.17 Å. A 3-fold site of O is empty, 1.01 Å from the N and 2.18 Å from the N. Those two atoms are 1.23 Å apart. Of the host's other atoms, these have drawn together: Si–O from 3.31 to 1.74 Å. Of the host's other atoms, these have drawn apart: O–Zr from 2.28 to 3.12 Å.", "energy_eV": {"HSE06": 366.711}, "of_which_Kumagai_Oba_correction_eV": 0.44}, {"method": "HSE06", "charge": 1, "stable_for_fermi_levels_eV": [1.88, 2.54], "net_spin_μB": 1, "structure": "One N lies 0.64 Å from a 3-fold site of O, with 1 N at 1.36 Å, 1 Si at 1.77 Å and 2 Zr at 2.25 to 2.43 Å. One N lies 0.92 Å from a 3-fold site of O, with 1 N at 1.36 Å, 1 Si at 1.78 Å and 1 Zr at 2.16 Å. Those two atoms are 1.36 Å apart. Its largest moments, in μB, are 0.59 on N and 0.24 on N.", "energy_eV": {"HSE06": 368.43}, "of_which_Kumagai_Oba_correction_eV": 0.125, "nearest_atoms": ["N 0.26 -0.52 0.36", "N -0.26 0.52 -0.36", "Si -0.88 -0.99 1.63", "Si -0.63 2.15 0.24", "Zr -0.78 -1.24 -1.50", "O -2.06 -1.18 0.55", "Zr 2.61 -1.07 0.05", "O 1.37 -1.15 -1.84", "O 0.53 2.38 1.31", "O -0.70 3.12 -1.04", "O -0.88 0.17 2.75", "O -1.92 2.18 1.20", "O 2.59 1.02 -0.33", "O 2.58 0.14 2.00", "O -0.65 -2.26 2.60"], "next_state_found": {"method": "HSE06", "higher_by_eV": {"HSE06": 1.48}, "net_spin_μB": 1, "structure": "One N lies 0.82 Å from a 3-fold site of O, with 1 N at 1.33 Å, 2 Zr at 2.14 to 2.27 Å, 3 O at 2.43 to 2.73 Å and 2 Si at 2.72 to 2.73 Å. One N lies 0.77 Å from a 3-fold site of O, with 1 N at 1.33 Å, 1 Si at 1.72 Å and 1 Zr at 2.10 Å. Those two atoms are 1.33 Å apart. Of the host's other atoms, these have drawn together: Si–O from 3.31 to 1.78 Å. Of the host's other atoms, these have drawn apart: O–Zr from 2.28 to 3.16 Å. Its largest moments, in μB, are 0.53 on N and 0.30 on N."}}, {"method": "HSE06", "charge": 0, "stable_for_fermi_levels_eV": [2.54, 3.36], "net_spin_μB": 0, "structure": "One N lies 0.85 Å from a 3-fold site of O, with 1 N at 1.49 Å, 1 Si at 1.70 Å and 1 Zr at 2.06 Å. One N lies 0.57 Å from a 3-fold site of O, with 1 N at 1.49 Å, 1 Si at 1.74 Å and 2 Zr at 2.22 to 2.27 Å. Those two atoms are 1.49 Å apart.", "energy_eV": {"HSE06": 370.966}, "of_which_Kumagai_Oba_correction_eV": 0, "nearest_atoms": ["N -0.31 0.55 -0.40", "N 0.31 -0.55 0.40", "Si -0.65 2.09 0.23", "Si -0.85 -0.98 1.61", "Zr -0.80 -1.17 -1.43", "Zr 2.51 -1.04 0.08", "O -2.10 -1.21 0.60", "O 1.35 -1.15 -1.83", "O 0.50 2.38 1.34", "O -0.74 3.16 -1.00", "O -0.89 0.18 2.76", "O -1.94 2.22 1.24", "O 2.59 1.04 -0.30", "O 2.58 0.17 2.05", "O -0.77 0.16 -3.28", "O -0.67 -2.24 2.63"]}, {"method": "HSE06", "charge": -1, "stable_for_fermi_levels_eV": null, "net_spin_μB": 1, "structure": "One N lies on a 3-fold site of O, with 1 Si at 1.66 Å and 2 Zr at 2.04 to 2.19 Å. One N lies on a 3-fold site of O, with 1 Si at 1.71 Å and 2 Zr at 2.16 to 2.26 Å. Those two atoms are 2.77 Å apart. Its largest moments, in μB, are 0.78 on N and 0.13 on N.", "energy_eV": {"HSE06": 374.75}, "of_which_Kumagai_Oba_correction_eV": 0.119}, {"method": "HSE06", "charge": -2, "stable_for_fermi_levels_eV": [3.36, 6.45], "net_spin_μB": 0, "structure": "One N lies on a 3-fold site of O, with 1 Si at 1.67 Å and 2 Zr at 2.01 to 2.12 Å. One N lies on a 3-fold site of O, with 1 Si at 1.67 Å and 2 Zr at 2.01 to 2.12 Å. Those two atoms are 2.90 Å apart.", "energy_eV": {"HSE06": 377.679}, "of_which_Kumagai_Oba_correction_eV": 0.479, "nearest_atoms": ["N 0.63 -0.63 -1.15", "N -0.63 0.63 1.15", "Si 0.59 0.59 0.00", "Zr -2.61 0.60 1.51", "Zr 0.60 -2.61 -1.51", "Zr 0.60 0.54 -2.92", "Zr 0.54 0.60 2.91", "O 1.86 0.63 1.06", "O 0.63 1.86 -1.06", "O -1.51 0.59 3.49", "O 0.60 -1.51 -3.49", "O 0.63 2.74 2.60", "O 2.74 0.64 -2.60", "O 0.63 -1.53 2.60", "O -1.53 0.63 -2.60", "O -2.74 1.83 -0.44", "O 1.83 -2.74 0.44", "O -2.74 -0.63 -0.44", "O -0.63 -2.74 0.44"], "next_state_found": {"method": "HSE06", "higher_by_eV": {"HSE06": 0.09}, "net_spin_μB": 0, "structure": "One N lies on a 3-fold site of O, with 1 Si at 1.64 Å and 2 Zr at 2.02 to 2.13 Å. One N lies on a 3-fold site of O, with 1 Si at 1.64 Å and 2 Zr at 2.02 to 2.13 Å. Those two atoms are 2.54 Å apart."}}], "search": {"charges_tried": [-4, -3, -2, -1, 0, 1, 2, 3, 4, 5, 6], "r2SCAN_relaxations_in_the_small_cell": 522, "r2SCAN_relaxations_in_the_main_cell": 56, "HSE06_relaxations": 31}, "host_crystal": {"lattice": "relaxed in r²SCAN", "primitive_cell_Å": ["3.3118 3.3118 2.9941", "-3.3118 -3.3118 2.9941", "3.3118 -3.3118 -2.9941"], "atoms_Å": ["Zr 0.0000 -1.6559 0.7485", "Zr 3.3118 -1.6559 2.2456", "Si 3.3118 -1.6559 -0.7485", "Si 0.0000 -1.6559 3.7426", "O 3.3118 -2.8747 -1.8211", "O 0.0000 -0.4371 4.8152", "O 1.2188 -1.6559 2.6700", "O 2.0930 -1.6559 0.3241", "O 0.0000 -3.7489 1.1729", "O 3.3118 0.4371 1.8211", "O -1.2188 -1.6559 2.6700", "O 4.5306 -1.6559 0.3241"], "static_permittivity_in_r2SCAN_xx_yy_zz": [12.6, 12.6, 11.9], "supercells": {"small": {"atoms": 96, "nearest_image_Å": 11.1}, "main": {"atoms": 180, "nearest_image_Å": 13.8, "matrix": [[-3, -2, -2], [2, 0, -1], [0, -1, 2]], "k_point": [0.23, -0.23, -0.25]}, "large": {"atoms": 360, "nearest_image_Å": 16}}}, "notes_on_the_results": {"notes_with_values_in_HSE06_unless_they_name_another_method": ["N_O–N_O(+4) fits a point charge poorly, so its correction may be off by 0.2 eV, by a rough estimate.", "N_O–N_O(+3) has a state in which atoms of the host have joined or left their sites, which isn't counted, whether the host or a guest holds the further holes. It would lie under the less positive charges for a Fermi level below 2.51 eV. The state that is given lies 1.26 eV above it.", "N_O–N_O(+4) has a state in which atoms of the host have joined or left their sites, which isn't counted, whether the host or a guest holds the further holes. It would lie under the less positive charges for a Fermi level below 2.71 eV. The state that is given lies 3.79 eV above it.", "N_O–N_O(+6) has a state in which atoms of the host have joined or left their sites, which isn't counted, whether the host or a guest holds the further holes. It would lie under the less positive charges for a Fermi level below 0.95 eV.", "N_O(+5) is metastable: in r²SCAN the same atoms are 1.26 eV lower as another defect, which isn't counted and wasn't itself searched. There: One N lies 0.60 Å from a 4-fold site of Si, with 2 O at 1.26 to 1.27 Å and 1 Zr at 2.84 Å. One Si lies between the sites, with 4 O at 1.59 to 1.68 Å. A 3-fold site of O is empty, 1.59 Å from the N and 3.21 Å from the Si. Those two atoms are 3.16 Å apart. Of the host's other atoms, these have drawn together: Si–O from 3.31 to 1.70 Å. Of the host's other atoms, these have drawn apart: Si–O from 1.62 to 2.77 Å and O–Zr from 2.28 to 3.14 Å.", "N_O(+5) has a charge correction of 2.9 eV, so its energy is less sure.", "N_O(+5) fits a point charge poorly, so its correction may be off by 0.2 eV, by a rough estimate.", "N_O(+3) has a state in which atoms of the host have joined or left their sites, which isn't counted, whether the host or a guest holds the further holes. It would lie under the less positive charges for a Fermi level below 1.52 eV.", "N_O(+4) has a state in which atoms of the host have joined or left their sites, which isn't counted, whether the host or a guest holds the further holes. It would lie under the less positive charges for a Fermi level below 1.59 eV. The state that is given lies 1.59 eV above it.", "N_O(+5) has a state in which atoms of the host have joined or left their sites, which isn't counted, whether the host or a guest holds the further holes. It would lie under the less positive charges for a Fermi level below 1.37 eV. The state that is given lies 1.36 eV above it.", "In HSE06 the host traps an electron by itself, 0.09 eV from the band's edge, so a further one that a defect holds no more than 0.05 eV deeper isn't counted."]}, "run_times": ["search of many r²SCAN relaxations, four at a time, in the small cell, 12 runs (96 atoms): 757 to 2,278 s each on 16 vCPUs (AMD EPYC).", "r²SCAN relaxation, in the main cell, 65 runs: 52 to 561 s each on 8 vCPUs (AMD EPYC, Intel Xeon).", "HSE06 band edges, in the primitive cell (12 atoms): 13 s on 32 vCPUs (AMD EPYC).", "r²SCAN band edges, in the primitive cell, 2 runs (12 atoms): 6 to 14 s each on 32 vCPUs (AMD EPYC).", "HSE06 relaxation, in the main cell, 32 runs: 6 to 31 s each on one H100.", "r²SCAN relaxation, in the large cell, 6 runs: 5 to 12 s each on one H100.", "PBE0 relaxation, in the main cell, 6 runs: 6 to 10 s each on one H100.", "PBE0 band edges, in the primitive cell (12 atoms): 22 s on 32 vCPUs (AMD EPYC)."]}